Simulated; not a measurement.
{"formula": "NbMnRu2", "space_group": "Fm-3m", "property": "Mössbauer parameters", "of": {"nucleus": "99Ru"}, "method": {"name": "r²SCAN", "program": "dft", "known_error": "In our tests its isomer shifts missed 11 measured ones by 0.06 mm/s on average, of a range of 1.9."}, "notes": ["The parameters are for atoms at rest. Velocities are for the γ ray of 89.4 keV. The coupling is eQVzz, for the excited level's tabulated quadrupole moment Q of +231 mb (Stone, IAEA, INDC(NDS)-0833, 2021).", "The hyperfine field rests on the calculated magnetic order, leaves out its orbital and dipolar parts, which can be as large, and isn't given as a value. In our tests on two oxides, with parallel spins, it was 0.9 and 2.9 times the measured one.", "The isomer shift is against Ru metal, from the density at the nucleus by a straight line that is fitted to the measured shifts of 11 sites. Four of those are complex ions, which we calculated in salts of our own choice. We haven't compared this nucleus's calculated couplings with measured ones.", "The gradients are those of the magnetic state, whose order, uneven filling of the orbitals or slight distortion can give a site a gradient or an asymmetry that the structure's symmetry forbids.", "The remaining notes are on the crystal's structure and ground state.", "r²SCAN can give a metal moments that are too large, or that the real one lacks, and can choose the wrong order."], "caution": "The crystal's structure or ground state is in some doubt; see the notes after the results.", "structure": {"cell": {"a": 6.186}, "sites": [["Nb", "4a", 0, 0, 0], ["Mn", "4b", 0.5, 0.5, 0.5], ["Ru", "8c", 0.25, 0.25, 0.25]], "relaxed_in": "r²SCAN", "starting_structure": "a calculated one from the Materials Project"}, "values": {"sites": {"Ru": {"isomer_shift_mm_per_s": -0.1, "quadrupole_coupling_mm_per_s": 0.12, "Vzz_1e21_V_per_m2": 1.52, "asymmetry": 0, "Vzz_axis": "along ⟨111⟩ (along its bonds to Mn and Nb)", "contact_hyperfine_field_T": null}}}, "ground_state": {"method": "r²SCAN", "program": "dft", "energy_above_hull_meV_per_atom": 0, "magnetic_order": "antiferromagnetic", "kind_of_order_is_decided_in_this_method": false}, "notes_on_the_results": {"notes": ["At Ru the calculation gives a contact hyperfine field of size 11.4 T.", "By Löwdin's projections, Ru's d orbitals hold 7.43 electrons, and dxy + dx²−y² − (dxz + dyz)/2 − dz² is +0.03, with z along the axis of Vzz. These counts move charge from anions to cations, so they compare only between sites with like neighbours, and to about 0.03 electron. A positive imbalance makes Vzz more positive, but uneven p orbitals, which aren't counted, often outweigh it.", "The structure's symmetry would allow no gradient at Ru, but the magnetic order, or a distortion too slight to be shown, breaks that symmetry.", "The remaining notes are on the crystal's structure and ground state.", "The magnetic order is undecided, since the lowest states are too close to rank with confidence.", "In its magnetic order, a distortion strains the crystal by up to 0.5%, which is averaged out in the structure that is given."]}, "run_times": {"this_property": ["r²SCAN single point with electric field gradients, 2 runs (8 atoms, spin-polarised): 25 s (1,728 k-points) and 44 s (4,000 k-points) on 16 vCPUs (AMD EPYC).", "r²SCAN single point (8 atoms, 2,048 k-points, spin-polarised): 36 s on 16 vCPUs (AMD EPYC).", "Together these used 28 vCPU-minutes."]}}